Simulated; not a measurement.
{"formula": "HfNbIr6", "space_group": "P4/mmm", "property": "Mössbauer parameters", "of": {"nucleus": "193Ir"}, "method": {"name": "r²SCAN", "program": "dft", "known_error": "These runs use's own PAW data, which differ from the ground state's."}, "notes": ["Spin–orbit coupling is left out, which can move the gradients at and beside Hf and Ir. In our tests it moved some heavy elements' by next to nothing, and Bi's in Bi₂Se₃ by over half."], "caution": "Some of these results are doubtful; see the notes after them.", "structure": {"cell": {"a": 5.547, "c": 3.915}, "sites": [["Hf", "1a", 0, 0, 0], ["Nb", "1c", 0.5, 0.5, 0], ["Ir", "2f", 0, 0.5, 0], ["Ir", "4k", 0.2544, 0.2544, 0.5]], "relaxed_in": "r²SCAN", "starting_structure": "a calculated one from the Alexandria database"}, "values": {"sites": {"Ir1": {"isomer_shift_mm_per_s": 0.56, "quadrupole_splitting_mm_per_s": -0.46, "Vzz_1e21_V_per_m2": -2.95, "asymmetry": 0.32, "Vzz_axis": "along c"}, "Ir2": {"isomer_shift_mm_per_s": 0.58, "quadrupole_splitting_mm_per_s": -0.52, "Vzz_1e21_V_per_m2": -3.4, "asymmetry": 0.03, "Vzz_axis": "at right angles to c"}}, "mean_isomer_shift_mm_per_s": 0.57}, "ground_state": {"method": "r²SCAN", "program": "dft", "energy_above_hull_meV_per_atom": 0, "magnetic_order": "none"}, "notes_on_the_results": {"notes": ["The parameters are for atoms at rest. Velocities are for the γ ray of 73 keV. The splitting has the sign of eQVzz, for the ground level's tabulated quadrupole moment Q of +751 mb (Stone, IAEA, INDC(NDS)-0833, 2021). A site's number counts its element's sites in the structure's order.", "At Ir1, a coarser mesh of k-points changes the quadrupole splitting by 0.04 mm/s.", "At Ir2, a coarser mesh of k-points changes the quadrupole splitting by 0.03 mm/s.", "By Löwdin's projections in the DFT code, Ir1's d orbitals hold 7.90 electrons, and dxy + dx²−y² − (dxz + dyz)/2 − dz² is +0.05, with z along the axis of Vzz; Ir2's d orbitals hold 7.90 electrons, and dxy + dx²−y² − (dxz + dyz)/2 − dz² is +0.05, with z along the axis of Vzz. These counts move charge from anions to cations, so they compare only between sites with like neighbours, and to about 0.03 electron. A positive imbalance makes Vzz more positive, but uneven p orbitals, which aren't counted, often outweigh it.", "The isomer shift is against Ir metal, from the density at the nucleus by a straight line that is fitted to the measured shifts of 7 sites. So few sites make the known error itself unsure, and five of them are complex ions, which we calculated in salts of our own choice."]}, "run_times": {"this_property": ["r²SCAN single point with electric field gradients (8 atoms, 3,328 k-points): 2.2 min on 4 vCPUs (Intel Xeon).", "r²SCAN single point with electric field gradients on a coarser k-mesh as a check (8 atoms, 1,568 k-points): 54 s on 4 vCPUs (Intel Xeon).", "r²SCAN single point (8 atoms, 784 k-points): 28 s on 4 vCPUs (AMD EPYC).", "Together these used 14 vCPU-minutes."]}}